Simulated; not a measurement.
{"formula": "SrPt2Ge2", "space_group": "P4/nmm", "property": "optical response and colour of a metal", "method": {"name": "r²SCAN", "program": "dft", "known_error": "In our tests on 21 metals, its reflectance near 633 nm missed the measured one by 4 percentage points in the median, but by 19 to 28 in copper, TiN and AuAl₂, and in an earlier test by 38 in VN."}, "notes": ["The spectrum is that of independent particles, without local fields or spin–orbit coupling. The free electrons' damping isn't calculated, but taken as 0.1 eV. The transitions between bands are smeared by 0.1 eV, and their lifetimes, which would smooth peaks and dips, are left out.", "A reflectance is a flat surface's at normal incidence, and the colour is that of its mirror reflection in daylight. They and ε are means over polarisations. The film is free-standing and has that mean ε, and the sunlight is AM1.5G. The sphere is far smaller than the wavelength, and a value for a range is a mean over photon energy.", "The lowest plasmon is taken as the first energy at which ε₁ rises through zero with an ε₂ under 2, or under 5 if that zero is sharp. The strongest peak of energy loss can lie far higher. Over 8 eV ε₁ often grazes zero, so the plasmon can be many eV wide, and another zero could have counted. Its energy hasn't been tested against measurement."], "structure": {"origin_choice": 2, "cell": {"a": 4.426, "c": 10.052}, "sites": [["Sr", "2c", 0.25, 0.25, 0.2533], ["Pt", "2a", 0.75, 0.25, 0], ["Pt", "2c", 0.25, 0.25, 0.6226], ["Ge", "2b", 0.75, 0.25, 0.5], ["Ge", "2c", 0.25, 0.25, 0.8751]], "relaxed_in": "r²SCAN", "starting_structure": "a calculated one from the Materials Cloud three-dimensional crystals database, as copied in the data set Massive Atomic Diversity"}, "values": {"unscreened_plasma_energy_of_free_electrons_eV": 4.89, "least_unscreened_plasma_energy_over_polarisations_eV": 2.83, "polarisation_of_plasmon_and_onset": "across c", "lowest_plasmon_eV": 14.34, "interband_onset_eV": null, "reflectance_percent": {"450 nm": 46, "550 nm": 60, "633 nm": 68, "650 nm": 69}, "permittivity_at_633_nm": {"ε1": -11, "ε2": 13}, "interband_ε2": {"0.5 eV": 42, "0.75 eV": 46, "1 eV": 46, "1.25 eV": 24, "1.5 eV": 24, "2 eV": 12, "3 eV": 6.5, "5 eV": 5.9}, "plasmonic_quality_−ε1/ε2_at_633_nm": 0.86, "colour_CIELAB": {"L*": 82, "a*": 1, "b*": 13, "C*": 13}, "sunlight_absorbed_by_an_opaque_piece_percent": 35, "daylight_through_a_10_nm_film_percent": 39, "width_of_hyperbolic_range_eV": 0.0, "absorption_of_a_small_sphere_in_water_um2_per_um3": {"400 to 700 nm": 30, "700 to 1350 nm": 4.5}, "mean_interband_ε2_from_800_to_2500_nm": 36}, "ground_state": {"method": "r²SCAN", "program": "dft", "energy_above_hull_meV_per_atom": 9, "magnetic_order": "none"}, "notes_on_the_results": {"notes": ["The free electrons' plasma energy is 4.89 eV (5.6 across c and 2.8 along c). The plasmon is given for light polarised across c, where the crystal conducts best. That polarisation's ε₁ first rises through zero at 3.50 eV, but with an ε₂ of 6.7 that is too damped to count as a plasmon. The lowest zero that is sharp, or has little loss, is the plasmon at 14.34 eV.", "Up to 8 eV, the mean ε₂ of the transitions between bands has a local peak of 7.5 at 6.1 eV. For light polarised across c, the ε₂ of the transitions between bands is already over 1 at 0.3 eV, the lowest energy that is looked at, so no onset is given. A clear window, in which it stays under 1 just above the plasmon, is looked for only where the plasmon lies under 5 eV.", "At 633 nm, depending on the polarisation, it reflects 66% across c and 70% along c, a contrast of 4 points.", "Between 0.5 and 5 eV, a small sphere of it in water absorbs with its most prominent peak at 3.05 eV, where its cross-section for each volume is 48 μm² per μm³ and ε is −1.1 + 3.8i for the polarisation that absorbs most. The sphere's plasmon needs ε₁ near −3.5 and a small ε₂.", "From 0.46 eV to 0.95 eV, ε₁ is negative for one polarisation and positive for another, and that is the widest of several such stretches. But to count as hyperbolic it has to be larger in size than ε₂ in both, and no such range is 0.05 eV wide. Within that stretch it comes nearest at 0.64 eV, where ε is −56 + 47i across c and 28 + 53i along c.", "The remaining notes are on the crystal's structure and ground state.", "The crystal lies 9 meV per atom above another structure of this formula, one built by analogy with a form of CaPt₂Ge₂, in space group P2_1/c."]}, "run_times": {"this_property": ["r²SCAN single point with independent-particle optics (10 atoms, 294 k-points, 87 empty bands): 25 min on 4 vCPUs (AMD EPYC)."]}}